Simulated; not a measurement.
{"formula": "Mg2NiIr3Ge4", "space_group": "P-4m2", "property": "relaxed structure and formation energy", "method": {"name": "r²SCAN", "program": "dft", "known_error": "On alloys and other crystals with few anions or none in our tests, it missed measured formation enthalpies by 0.05 eV per atom and volumes by 1.5% on average. Its competing phases and elements may have used any of our builds. Put on one zero, their energies agreed within 0.13 meV per atom in nine of ten, but about one magnetic run in fifty ended in another state."}, "notes": ["A learned potential took the relaxation's first steps, and DFT finished it. No distortion of lower symmetry was looked for, except any that an order of spins or orbitals brings, so the crystal may be unstable against one.", "The values with spin–orbit coupling rest on a further run, with no atom moved. All the others leave it out.", "The hull is built from a list of measured and predicted phases of these elements, in the same method. Most of those were relaxed by a learned potential and then loosely by DFT, which in a few left the potential's cell as it was.", "In our tests the cohesive energies of 22 transition metals missed by 0.4 eV per atom on average, and a compound carries its elements' errors in proportion.", "The states at the Fermi level are averaged over about 0.1 eV.", "A label such as Ir1 counts that element's sites, in the structure's order.", "Our list of phases has no other structure of this formula, so none was compared."], "structure": {"cell": {"a": 3.898, "c": 10.78}, "sites": [["Mg", "2g", 0, 0.5, 0.242], ["Ni", "1a", 0, 0, 0], ["Ir", "1b", 0.5, 0.5, 0], ["Ir", "2g", 0, 0.5, 0.6418], ["Ge", "1c", 0.5, 0.5, 0.5], ["Ge", "1d", 0, 0, 0.5], ["Ge", "2g", 0, 0.5, 0.867]], "relaxed_in": "r²SCAN", "before_relaxation": {"source": "a guess, made by putting other elements into a known structure and scaling its cell", "space_group": "P-4m2", "cell": {"a": 3.951, "c": 10.733}, "sites": [["Mg", "2g", 0, 0.5, 0.2427], ["Ni", "1a", 0, 0, 0], ["Ir", "1b", 0.5, 0.5, 0], ["Ir", "2g", 0, 0.5, 0.6395], ["Ge", "1c", 0.5, 0.5, 0.5], ["Ge", "1d", 0, 0, 0.5], ["Ge", "2g", 0, 0.5, 0.8686]]}}, "values": {"formation_energy_eV_per_atom": -0.345, "energy_above_hull_meV_per_atom": 109, "cohesive_energy_eV_per_atom": 4.84, "band_gap_eV": 0.0, "states_at_fermi_level_per_eV_per_atom": 0.41, "unenhanced_sommerfeld_coefficient_mJ_per_K2_per_mol_of_atoms": 0.96, "density_g_per_cm3": 9.88, "volume_Å3_per_atom": 16.38, "magnetic_order": "none", "formation_energy_with_spin_orbit_eV_per_atom": -0.335, "band_gap_with_spin_orbit_eV": 0.0, "states_at_fermi_level_with_spin_orbit_per_eV_per_atom": 0.41, "dimensions_of_bonding": 3, "is_polar": false, "nearest_neighbours_Å": {"Ir–Ge": 2.42, "Ni–Ge": 2.42, "Mg–Ge": 3.0}, "neighbours": {"Mg": "8 Ge (4 at 3.00 and 4 at 3.40 Å), 6 Ir (4 at 3.03 and 2 at 3.26 Å) and 2 Ni at 3.26 Å [1 more Ge at 4.04 Å]", "Ni": "4 Ge at 2.42 Å, 4 Ir at 2.76 Å and 4 Mg at 3.26 Å", "Ir1": "4 Ge at 2.42 Å, 4 Ni at 2.76 Å and 4 Mg at 3.26 Å", "Ir2": "5 Ge (1 at 2.43 and 4 at 2.48 Å) and 4 Mg at 3.03 Å", "Ge1 and Ge2": "4 Ir at 2.48 Å, 4 Ge at 2.76 Å and 4 Mg at 3.40 Å", "Ge3": "2 Ni at 2.42 Å, 3 Ir (2 at 2.42 and 1 at 2.43 Å) and 4 Mg at 3.00 Å"}, "shortest_distances_of_other_pairs_Å": {"Mg–Mg": 3.9, "Ni–Ni": 3.9, "Ir–Ir": 3.9}, "lowest_mixture_of_other_formulas": [{"formula": "MgIrGe", "space_group": "Pnma", "share_of_atoms": 0.6, "formation_energy_eV_per_atom": -0.531, "structure_is_from": "OQMD"}, {"formula": "NiIrGe2", "space_group": "Pmn2_1", "share_of_atoms": 0.4, "formation_energy_eV_per_atom": -0.338, "structure_is_from": "OQMD"}], "energy_above_that_mixture_meV_per_atom": 109}, "notes_on_the_results": {"notes": ["The formation energy is relative to hcp Mg, ferromagnetic fcc Ni, fcc Ir and diamond Ge.", "No lower state came from starting with parallel or opposed spins."]}, "run_times": {"relaxation_and_ground_state": ["The learned potential PET-OMat, first guess at the structure, which DFT may not use (10 atoms): 13 s on 4 vCPUs (AMD EPYC).", "r²SCAN single point, 10 runs: from 12 s (10 atoms, 196 k-points, light settings) to 58 s (20 atoms, 98 k-points, spin-polarised, light settings) on 4 vCPUs (AMD EPYC), summing to 4.3 min.", "r²SCAN single point (20 atoms, 128 k-points, spin-polarised, light settings): 22 s on 16 vCPUs (AMD EPYC).", "r²SCAN relaxation (10 atoms, 256 k-points, 5 steps): 6 s on 16 vCPUs (AMD EPYC).", "r²SCAN single point with band energies (10 atoms, 294 k-points, bands at 149 k-points): 13 s on 16 vCPUs (AMD EPYC).", "r²SCAN single point with density of states (10 atoms, 128 k-points, 1,024-point k-mesh for the density of states): 28 s on 4 vCPUs (AMD EPYC).", "r²SCAN+SOC single point with density of states (10 atoms, 128 k-points, 1,024-point k-mesh for the density of states): 34 s on 16 vCPUs (AMD EPYC).", "Together these used 40 vCPU-minutes."]}}